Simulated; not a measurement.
{"formula": "SnP", "space_group": "P4/mmm", "property": "electric field gradients and quadrupole couplings", "method": {"name": "r²SCAN", "program": "dft", "known_error": "In our tests on 74 crystals, 83 quadrupole couplings of various elements lay typically 10% from the measured ones, and within 25% four times in five, though small ones can be far off."}, "notes": ["The gradients are for atoms at rest. Vzz is the tensor's principal value of largest size.", "Spin–orbit coupling is left out, which can move the gradients at and beside Sn. In our tests it moved some heavy elements' by next to nothing, and Bi's in Bi₂Se₃ by over half."], "caution": "Some of these results are doubtful; see the notes after them.", "structure": {"cell": {"a": 3.926, "c": 5.971}, "sites": [["Sn", "2g", 0, 0, 0.2458], ["P", "2h", 0.5, 0.5, 0.3187]], "relaxed_in": "r²SCAN", "starting_structure": "a calculated one from the Alexandria database"}, "values": {"sites": {"Sn": {"Vzz_1e21_V_per_m2": -16.5, "asymmetry": 0.0}, "P": {"Vzz_1e21_V_per_m2": 2.85, "asymmetry": 0.0, "Vzz_axis": "along c (towards a neighbouring P)"}}}, "ground_state": {"method": "r²SCAN", "program": "dft", "energy_above_hull_meV_per_atom": 58, "magnetic_order": "none"}, "notes_on_the_results": {"notes": ["By Löwdin's projections, P's p orbital along the axis of Vzz holds 1.05 electrons, and the two across it 1.26 each on average. These counts move charge from anions to cations, so they compare only between sites with like neighbours, and to about 0.03 electron. In our tests such counts followed large changes of a gradient, but not always those of about 10%.", "At Sn, a coarser mesh of k-points may change the gradient by up to a quarter, or by 0.04 × 10²¹ V/m² where it is small.", "The remaining notes are on the crystal's structure and ground state.", "The crystal lies 58 meV per atom above another structure of this formula, one from our own calculations in space group P-3.", "Another structure of this formula, a measured one (COD 4343767) in space group I4mm, lies 17 meV per atom below the crystal."]}, "run_times": {"this_property": ["r²SCAN single point with electric field gradients (4 atoms, 10,400 k-points): 12 s on 16 vCPUs (Intel Xeon).", "r²SCAN single point with electric field gradients (4 atoms, 4,356 k-points): 32 s on 4 vCPUs (Intel Xeon).", "r²SCAN single point (4 atoms, 2,268 k-points): 25 s on 4 vCPUs (Intel Xeon).", "Together these used 7.0 vCPU-minutes."]}}